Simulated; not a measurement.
{"formula": "NiTe2", "space_group": "P-3m1", "property": "relaxed structure and ground state", "method": {"name": "vdW-DF-cx", "program": "VASP 6.6.1", "in_general": "The crystal is relaxed with density functional theory in VASP, a plane-wave PAW code, using vdW-DF-cx, a nonlocal van der Waals functional, with spin. DFT starts from a learned potential's guess (PET-MAD or PET-OMat) where that lies near the starting structure, and from the starting structure too where the guess goes far. A few collinear magnetic orders are tried wherever a moment survives, and the relaxation keeps the starting symmetry unless such an order lowers it. All this is at 0 K, for perfectly ordered crystals, without zero-point energy, spin–orbit coupling or a Hubbard U. VASP gives the energies, forces and stresses, and our own optimiser moves the atoms and the cell, with the stress corrected for the finite cutoff."}, "structure": {"cell": {"a": 3.844, "c": 5.172}, "sites": [["Ni", "1a", 0, 0, 0], ["Te", "2d", "1/3", "2/3", 0.2533]], "relaxed_in": "vdW-DF-cx", "starting_structure": "a measured one from the Crystallography Open Database", "before_relaxation": {"space_group": "P-3m1", "cell": {"a": 3.869, "c": 5.308}, "sites": [["Ni", "1a", 0, 0, 0], ["Te", "2d", "1/3", "2/3", 0.25]]}}, "values": {"volume_Å3_per_atom": 22.07, "density_g_per_cm3": 7.87, "formation_energy_eV_per_atom": -0.247, "band_gap_eV": 0.0, "magnetic_order": "none"}, "measured": ["Measured at an unlisted temperature: a = 3.869 Å and c = 5.308 Å (Tengner, Zeitschrift für anorganische und allgemeine Chemie 239, 126, 1938; COD 1539163). Cells that old were often given in kX units, and so may be 0.2% too short. The relaxed volume is 3.8% smaller. In the measured cell, the relaxed fractional coordinates put every atom within 0.02 Å of its measured place."], "notes_on_the_results": {"notes": ["Relaxed NiTe₂: space group P-3m1, 3 atoms in the primitive cell, 22.07 Å³ per atom, 7.87 g/cm³", "Neighbours: Ni has 6 Te at 2.58 Å [NiTe₆ octahedron, angles 84 to 96°]. Te has 3 Ni at 2.58 Å. The shortest Ni–Ni distance is 3.84 Å.", "The strongest bonds, judged by their lengths, form layers, and the shortest contact between those is Te–Te at 3.38 Å.", "Formation energy: −0.247 eV per atom, from ferromagnetic fcc Ni (space group Fm-3m) and trigonal Te (space group P3_121).", "Magnetism: no moments. No lower state came from starting with parallel or opposed spins.", "Band gap (vdW-DF-cx): none, so it is a metal. The density of states at the Fermi level, averaged over about 0.1 eV, is 0.55 per eV per atom."]}, "run_times": {"this_calculation": ["VASP, vdW-DF-cx single point, 8 runs (light settings): from 18 s (3 atoms, 384 k-points) to 90 s (6 atoms, 192 k-points, spin-polarised) on 16 vCPUs, summing to 7.2 min.", "The learned potential PET-OMat, finite-difference Hessian to precondition DFT's relaxation, 2 runs (3 atoms): 8 to 9 s each on 4 vCPUs (Intel Xeon).", "VASP, vdW-DF-cx relaxation, 2 runs (3 atoms): 88 s (384 k-points, 4 steps) and 2.2 min (1,920 k-points, 3 steps) on 16 vCPUs (AMD EPYC).", "VASP, vdW-DF-cx single point with band energies (3 atoms, 800 k-points, bands at 198 k-points): 32 s on 16 vCPUs (AMD EPYC).", "Together these used 3.1 vCPU-hours."]}}